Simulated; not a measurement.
{"formula": "Pd5InSe2", "space_group": "I4/mmm", "property": "electric field gradients and quadrupole couplings", "method": {"name": "r²SCAN+rVV10", "program": "dft", "known_error": "In our tests on 74 crystals, 83 quadrupole couplings of various elements lay typically 10% from the measured ones, and within 25% four times in five, though small ones can be far off."}, "notes": ["The gradients are for atoms at rest. Vzz is the tensor's principal value of largest size. A coupling is the size of eQVzz/h, for the isotope's tabulated quadrupole moment Q (Stone, IAEA, INDC(NDS)-0833, 2021). A site's number counts its element's sites in the structure's order.", "Spin–orbit coupling is left out, which can move the gradients at and beside In. In our tests it moved some heavy elements' by next to nothing, and Bi's in Bi₂Se₃ by over half."], "caution": "Some of these results are doubtful; see the notes after them.", "values": {"sites": {"Pd1": {"Vzz_1e21_V_per_m2": null}, "Pd2": {"Vzz_1e21_V_per_m2": null}, "In": {"Vzz_1e21_V_per_m2": 0.37, "asymmetry": 0.0, "Vzz_axis": "along c", "isotope": "115In", "quadrupole_coupling_size_MHz": 6.92, "highest_NQR_line_MHz": 1.15}, "Se": {"Vzz_1e21_V_per_m2": -9.36, "asymmetry": 0.0}}}, "structure": {"cell": {"a": 3.982, "c": 18.275}, "sites": [["Pd", "2a", 0, 0, 0], ["Pd", "8g", 0, 0.5, 0.1097], ["In", "2b", 0, 0, 0.5], ["Se", "4e", 0, 0, 0.1902]], "relaxed_in": "r²SCAN+rVV10", "starting_structure": "a calculated one from the Alexandria database"}, "ground_state": {"method": "r²SCAN+rVV10", "program": "dft", "energy_above_hull_meV_per_atom": 22, "magnetic_order": "none"}, "notes_on_the_results": {"notes": ["In 10²¹ V/m², Vzz comes out as −3.07 (asymmetry 0.00) at Pd1 and +3.76 (asymmetry 0.45) at Pd2. That isn't given as a value, since it's what is left of large parts that cancel, on which our codes have disagreed.", "By Löwdin's projections, In's p orbital along the axis of Vzz holds 0.71 electrons, and the two across it 0.68 each on average. These counts move charge from anions to cations, so they compare only between sites with like neighbours, and to about 0.03 electron. In our tests an imbalance of under 0.2 electron followed the gradient poorly.", "At Se, a coarser mesh of k-points may change the gradient by up to a quarter, or by 0.04 × 10²¹ V/m² where it is small."]}, "run_times": {"this_property": ["r²SCAN+rVV10 single point with electric field gradients, 2 runs (8 atoms): 12 s (1,600 k-points) and 14 s (2,700 k-points) on 16 vCPUs (AMD EPYC).", "r²SCAN+rVV10 single point (8 atoms, 675 k-points): 26 s on 4 vCPUs (AMD EPYC).", "Together these used 8.7 vCPU-minutes."]}}